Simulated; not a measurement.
{"formula": "Ta3NbC", "space_group": "C2/m", "property": "orbital make-up of the electronic states", "method": {"name": "r²SCAN, with Löwdin's projections of the states", "program": "our DFT code", "known_error": "In our tests on 61 crystals, our DFT code and VASP agreed within 0.05 eV on a centre and 1 point on a share nine times in ten, but another choice of orbitals often changes a share by 10 to 60% of itself, and typically moves a centre by 0.1 eV, or by 0.3 for an early metal's d and 0.7 for a metal's p."}, "notes": ["Our DFT code projects the states on free atoms' orbitals, made orthogonal by Löwdin's method, and our own script averages over energy, so counts and shares are approximate.", "A shell's centre is the mean energy of the middle 80% of its filled states, over all its element's atoms, and its marks are the means around their 10% and 90% points. Its count includes its share of the bonds, so a formally empty shell has one too.", "Energies are from the Fermi level, and states are counted down to −17 eV. A shell may have gaps between its marks, so its centre is a mean and needn't be a level. Weight in a distant band can pull a mark far out, and the centre too.", "Densities of states are of both spins, and are converged to about 5%, except beside narrow peaks and in dips. Those at the Fermi level are averaged over about 0.1 eV, so beside a steep edge they take in its tail.", "The rest of the states lies in shells that aren't named, such as most elements' outer s, or in no orbital, as between the atoms. Most metals' empty p shells aren't projected on, so their neighbours' counts and shares take in part of that weight.", "These states are calculated without spin–orbit coupling, which would split Ta 5d."], "values": {"filled_shells": {"Ta 5d": {"electrons_per_atom": 3.9, "centre_eV": -2.44, "lower_mark_eV": -6.4, "upper_mark_eV": -0.5}, "Nb 4d": {"electrons_per_atom": 4.3, "centre_eV": -1.67, "lower_mark_eV": -3.4, "upper_mark_eV": -0.4}, "C 2p": {"electrons_per_atom": 3.3, "centre_eV": -4.88, "lower_mark_eV": -6.7, "upper_mark_eV": -2.5}}, "states_at_the_fermi_level_per_eV_per_atom": 0.59, "mean_states_per_eV_per_atom_in_ranges_from_the_fermi_level": {"−1.5 to 0 eV": 0.93, "−0.3 to 0 eV": 0.75, "0 to 0.3 eV": 0.53, "0 to 1.5 eV": 0.47}, "shares_at_the_fermi_level_percent": {"Ta 5d": 56, "Nb 4d": 27, "C 2p": 3, "the rest": 14}, "states_at_the_fermi_level_per_eV_per_atom_of_its_element": {"Ta 5d": 0.55, "Nb 4d": 0.8, "C 2p": 0.095}}, "structure": {"cell": {"a": 19.515, "b": 3.199, "c": 5.127, "beta": 102.43}, "sites": [["Ta", "4i", 0.0573, 0, 0.2917], ["Ta", "4i", 0.1837, 0, 0.8615], ["Ta", "4i", 0.3161, 0, 0.638], ["Nb", "4i", 0.4415, 0, 0.2079], ["C", "4i", 0.25, 0, 0.25]], "relaxed_in": "r²SCAN", "starting_structure": "a calculated one from the Alexandria database"}, "ground_state": {"method": "r²SCAN", "program": "our DFT code", "energy_above_hull_meV_per_atom": 90, "magnetic_order": "none"}, "notes_on_the_results": {"notes": ["Within 1.5 eV of the Fermi level the density of states, per eV and atom and averaged over about 0.1 eV, is highest (1.11) at −1.05 eV. Within 1.5 eV of the Fermi level it is lowest (0.35) at +0.75 eV."]}, "run_times": {"this_property": ["Our DFT code, r²SCAN single point with density of states (10 atoms, 847 k-points, 5,733-point k-mesh for the density of states): 91 s on 16 vCPUs (AMD EPYC)."]}}